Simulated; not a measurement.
{"formula": "FrCuThS3", "space_group": "Cmcm", "property": "refractive index and optical absorption", "method": {"name": "r²SCAN+rVV10 by independent particles, moved to HSE06's gap, without excitons, local fields, phonons or spin–orbit coupling", "program": "dft", "known_error": "In our tests on 54 crystals with direct gaps over 1.2 eV, it missed the refractive index measured below the gap by 3% on average, while Abbe numbers were about a quarter too high, and absorption near the edge was often only half the measured."}, "notes": ["The onsets share the error of HSE06's gap. In our tests on 80 compounds of Cu or Ag, HSE06 missed the measured gap by 0.35 eV on average, and was usually too narrow.", "Coordinates of k are in the reciprocal axes of the conventional cell.", "The remaining notes are on the crystal's structure and ground state.", "Nearly all the compounds of Fr from which the hull is built are copies of like elements' compounds, so a missing competing phase is likelier than usual.", "r²SCAN+rVV10 puts Cu's and Ag's filled d levels too high, so such a compound's gap is typically 0.6 to 1.1 eV too narrow, and can close."], "values": {"refractive_index_at_long_wavelengths": 2.29, "electronic_permittivity": 5.24, "refractive_index_at_589_nm": 2.41, "refractive_index_at_589_nm_by_polarisation": {"along a": 2.48, "along b": 2.25, "along c": 2.5}, "birefringence_at_long_wavelengths": 0.189, "birefringence_at_589_nm": 0.242, "abbe_number": 14, "onset_of_direct_absorption_at_1_per_μm_eV": 3.31, "onset_above_band_gap_eV": 0.38, "onset_of_direct_absorption_at_10_per_μm_eV": 3.8, "direct_absorption_at_589_nm_per_μm": 0, "efficiency_of_an_ideal_solar_cell_0.5_μm_thick_by_direct_absorption_percent": 2.1}, "structure": {"cell": {"a": 4.1, "b": 15.488, "c": 10.586}, "sites": [["Fr", "4c", 0, 0.2602, 0.25], ["Cu", "4c", 0, 0.5346, 0.25], ["Th", "4a", 0, 0, 0], ["S", "4c", 0, 0.9486, 0.25], ["S", "8f", 0, 0.386, 0.5644]], "relaxed_in": "r²SCAN+rVV10", "starting_structure": "a guess, made by putting other elements into another crystal's structure, with its cell estimated from like compounds, by learned potentials and a fit to DFT's volumes"}, "ground_state": {"method": "r²SCAN+rVV10", "program": "dft", "energy_above_hull_meV_per_atom": 0, "magnetic_order": "none"}, "notes_on_the_results": {"notes": ["Every transition is moved up by 0.73 eV, which makes the least direct gap 2.95 eV, as in HSE06. The band gap in HSE06 is 2.93 eV, and without phonons nothing is absorbed between the two.", "The transition across r²SCAN+rVV10's least direct gap, at the zone-boundary point k = (0, 1, 0), is forbidden or nearly so: its Kane energy 2|p|²/m is under 0.01 eV. The first transition at that point whose mean Kane energy is 1 eV or more lies 0.58 eV higher.", "Direct absorption that is under 1 per μm, but can still matter in a thick piece, begins at the least direct gap of 2.95 eV.", "Some polarisation reaches 1 per μm at 3.18 eV, and at 3.54 eV all of them do, a spread of 0.36 eV. By axis, it is first reached at 3.49 eV along a, 3.18 eV along b and 3.54 eV along c. In between, the strongest absorption falls back to 1.0 per μm, at 3.23 eV.", "Up to 10 eV, the mean ε₂, smoothed by 0.1 eV, has peaks of 6.8 at 4.3 eV, 5.9 at 6.8 eV and 6.1 at 8.7 eV.", "Sunlight (AM1.5G) offers 2.3 mA/cm² above the band gap of 2.93 eV, of which a film 500 nm thick on a mirror, with no reflection at its front, absorbs 0.9. With only the radiative loss of a perfect absorber with that gap, a film's efficiency would be 2.1%."]}, "run_times": {"this_property": ["HSE06 single point with band energies (12 atoms, 48 k-points, bands at 2 k-points): 42 s on 32 vCPUs (Intel Xeon).", "r²SCAN+rVV10 single point with independent-particle optics, 2 runs (12 atoms, 81 k-points): 75 s (1 k-point for the optics, 47 empty bands) and 16 min (84 empty bands, k·p interpolation between the k-points) on 4 vCPUs (Intel Xeon).", "Together these used 90 vCPU-minutes."]}}